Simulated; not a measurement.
{"step": "CHCHCHC* → CCHCHC* + H*", "face": "Ir(111)", "about": "Part of a network of reactions for the thermal atomic layer deposition of Ir on itself. The slab was cut from the crystal at rev-vdW-DF2's lattice (a = 3.859 Å), and is 11.1 Å thick, with its lowest 67% of atoms held. In rev-vdW-DF2's tests of this slab with Cl, CO and an adatom, a finer k-mesh than the energies' moved an energy of adsorption by up to 0.02 eV (1.0%), a wider cell (where the site was the same) by 0.05 eV (2.3%), and more held layers by 0.06 eV (2.9%), where the percentages are of those energies' mean size.", "method": "Plane-wave PAW DFT in our DFT code. rev-vdW-DF2 made the structures and vibrations, from starts that learned potentials proposed, and r²SCAN+rVV10, optB88-vdW and RPBE are single points on those structures. optB88-vdW is close kin to rev-vdW-DF2, so their agreement shows little, and RPBE has no dispersion, so it binds large fragments too weakly. A star marks what is adsorbed. Each fragment is alone in its cell on a clean face, where a film that grows is crowded and rough. Energies are electronic, with no zero-point energy unless they say so. The slab is Ir96, with its lowest 64 atoms held, in a cell of 1.03 nm² by 27.5 Å, with a dipole correction. Its k-mesh is 2×2 shifted for structures and 3×3 shifted for energies, which are extrapolated from a Gaussian smearing of 0.2 eV. Each energy had a search for lower electronic states. rev-vdW-DF2's also tested for a magnet, and the other methods have spin only where it found one. Wavenumbers are with the slab held still, so by the reduced mass the stretch of a bond to one of its atoms is too low, by up to about half where that atom is much the lighter. Reactants and products are each at their lowest found, and apart, from runs that aren't among those timed here. Atoms count as bonded within 1.22 times the sum of their covalent radii plus 0.1 Å, and hollows of different stacking aren't told apart.", "search": "The learned potential PET-MAD began 18 scans and 40 guesses with the bonds half made, and refined the lowest, which it also tried at 24 other places. Another learned potential climbed from 32 copies of the lowest tops. DFT tried 3 of the lowest paths, and a lower one may exist. Moves between sites and conformers are taken to be faster than the step. One calculator jumped between all these structures, which is the likely cause of any warning on its trajectory's energy.", "known_errors": ["Against 15 barriers of small molecules on Ru, Rh, Ir and NiAl, derived from measurements (three are those of functionals that match molecular beams, one of them RPBE), the mean absolute error was 0.41 eV (46% of the mean size) in rev-vdW-DF2, 0.50 (55%) in r²SCAN+rVV10, 0.35 (39%) in optB88-vdW and 0.16 (18%) in RPBE. On average rev-vdW-DF2 put the 7 from the gas 0.56 eV (77%) too low, the 5 splittings on the surface 0.29 eV (31%) too low and the 3 recombinations 0.28 eV (22%) too high. In rev-vdW-DF2, 29 differences between them of over 0.2 eV (0.87 on average) were 58% off, and 86% had the right sign. So rev-vdW-DF2 missed our pass mark (0.2 eV and 25%, with differences under 50% off and 85% right in sign). RPBE met it. Trends between faces are barely tested. No measured case had a halogen, a precursor or a large ligand, or was on Mo or a silicide.", "A random 162 steps were searched again on PET-MAD alone, about three times as hard and from another seed. In rev-vdW-DF2 its top was over 0.1 eV lower (about 14% of a typical barrier) in 24, and that much higher in 11. Only 10 of the lower ones were converged saddles that lead to the products, and those were at most 0.5 eV lower.", "As a test of the program alone, VASP made r²SCAN+rVV10 single points on the same structures for 1099 steps of smaller fragments without spin. Its barriers differed from our DFT code's by a mean 0.004 eV (0.6% of their mean size), and by at most 0.03."], "outcome": "The top is a saddle that was converged on DFT's forces, with a negative curvature along its mode. DFT relaxations from its two sides gave the structures before and after it. Those could stop at 0.05 eV/Å, so either may be a shelf and no true minimum.", "top_above_the_reactants_eV": {"rev-vdW-DF2": 0.32, "r²SCAN+rVV10": 0.27, "optB88-vdW": 0.43, "RPBE": 0.39, "range": "0.16 eV, 45% of their mean size (0.16 eV without RPBE)"}, "reaction_energy_eV": {"rev-vdW-DF2": -0.28, "r²SCAN+rVV10": -0.36, "optB88-vdW": -0.21, "RPBE": -0.22, "range": "0.15 eV, 56% of their mean size (0.15 eV without RPBE)", "signs": "agree"}, "rates": {"about": "By transition-state theory, at kT/h over the highest in free energy of the top and the two sides, with no tunnelling, diffusion or count of equivalent paths. Where two fragments meet, a constant is per site, and is to be multiplied by both coverages. The adsorbate's atoms vibrate harmonically on a rigid slab, with imaginary modes and those under 50 cm⁻¹ raised to that, which understates the entropy of what is loosely bound.", "°C": [200, 300, 400], "forward": {"rev-vdW-DF2_zero_point_change_to_the_top_eV": -0.14, "rev-vdW-DF2_prefactor_over_the_top_at_300_°C_per_s": "1.1e+13", "log10_rate_constant_per_s": {"rev-vdW-DF2": [11.0, 11.4, 11.7], "r²SCAN+rVV10": [11.6, 11.9, 12.1], "optB88-vdW": [9.9, 10.5, 11.0], "RPBE": [10.3, 10.8, 11.2], "range": [1.7, 1.4, 1.1], "range_without_RPBE": [1.7, 1.4, 1.1]}}, "backward": {"rev-vdW-DF2_zero_point_change_to_the_top_eV": -0.03, "rev-vdW-DF2_prefactor_over_the_top_at_300_°C_per_s": "6.0e+12", "log10_rate_constant_per_s": {"rev-vdW-DF2": [6.7, 7.8, 8.5], "r²SCAN+rVV10": [6.4, 7.5, 8.3], "optB88-vdW": [6.3, 7.4, 8.3], "RPBE": [6.5, 7.7, 8.4], "range": [0.4, 0.4, 0.2], "range_without_RPBE": [0.4, 0.4, 0.2]}}}, "in_rev-vdW-DF2": {"apart": {"CHCHCHC*": "C to 3 Ir; C to 1 Ir (×2); C to 2 Ir", "CCHCHC*": "C to 3 Ir (×2); C to 1 Ir (×2)", "H*": "H to 1 Ir"}, "along_the_path": {"before": {"eV_against_the_top_on_the_structures_mesh": -0.31, "parting_C6–H7_Å": 1.11, "bonded": "C to 3 Ir; C to 1 Ir (×2); C to 2 Ir"}, "top": {"eV_against_the_top_on_the_structures_mesh": 0.0, "parting_C6–H7_Å": 1.46, "bonded": "C to 3 Ir (×2); C to 1 Ir (×2); H to 1 Ir"}, "after": {"eV_against_the_top_on_the_structures_mesh": -0.5, "parting_C6–H7_Å": 2.45, "bonded": "C to 3 Ir (×2); C to 1 Ir (×2); H to 1 Ir"}}, "at_the_top": {"bonds_to_the_slab_Å": {"C1–Ir(s)": [2.0, 2.02, 2.09], "C2–Ir(s)": [2.26], "C4–Ir(s)": [2.28], "C6–Ir(s)": [2.0, 2.06, 2.09], "H7–Ir(s)": [1.71]}, "own_bonds_Å": {"C1–C2": 1.44, "C2–H3": 1.09, "C2–C4": 1.49, "C4–H5": 1.09, "C4–C6": 1.44}, "bader_charge_e": -0.61, "bader_charges_e": {"C1": -0.38, "C2": -0.04, "H3": 0.08, "C4": -0.04, "H5": 0.08, "C6": -0.35, "H7": 0.03}, "work_function_eV": {"clean": 5.75, "with_it": 4.97}, "d_band_centre_of_the_bonded_atoms_when_clean_eV": -2.13, "largest_move_of_a_slab_atom_Å": 0.15, "wavenumbers_cm-1": "793i 245 280 387 400 483 514 531 562 605 750 784 844 952 1113 1162 1246 1320 1818 3070 3081", "structure_Å": "C1 0.00 0.00 1.30; C2 -1.16 -0.02 2.15; H3 -1.33 -0.77 2.93; C4 -1.91 1.26 2.18; H5 -2.62 1.48 2.98; C6 -1.30 2.26 1.34; H7 -1.36 3.64 1.83; Ir(s) -1.44 -0.87 0.07; Ir(s) 1.39 -0.85 0.14; Ir(s) 0.09 1.59 0.06; Ir(s) -2.82 1.52 0.10; Ir(s) -1.39 3.94 0.15"}}, "run_times": ["a search for a fragment's poses with the learned potential PET-MAD (103 atoms): 300 s on 16 vCPUs (AMD EPYC).", "a search for a step's saddles with the learned potential PET-MAD (103 atoms): 978 s on 16 vCPUs (AMD EPYC).", "rev-vdW-DF2 search for a saddle and its ends in our DFT code, with the learned potential PET-MAD choosing the steps (103 atoms): 751 s on 16 vCPUs (AMD EPYC).", "rev-vdW-DF2 relaxation of a slab in our DFT code (96 atoms): 58 s on 16 vCPUs (AMD EPYC).", "rev-vdW-DF2 single point on a slab in our DFT code, with a search for lower electronic states, 3 runs (96 to 103 atoms): 30 to 639 s each on 16 vCPUs (AMD EPYC).", "r²SCAN+rVV10 single point on a slab in our DFT code, with a search for lower electronic states, 2 runs (96 to 103 atoms): 206 to 210 s each on 16 vCPUs (AMD EPYC).", "optB88-vdW single point on a slab in our DFT code, with a search for lower electronic states, 2 runs (96 to 103 atoms): 52 to 63 s each on 16 vCPUs (AMD EPYC).", "RPBE single point on a slab in our DFT code, with a search for lower electronic states, 2 runs (96 to 103 atoms): 39 to 59 s each on 16 vCPUs (AMD EPYC).", "searches for saddles and their ends with a learned potential, and not DFT (103 atoms): 14 s on one shared H100.", "rev-vdW-DF2 force constants of an adsorbate by finite differences in our DFT code, 2 runs (103 atoms): 472 to 501 s each on 16 vCPUs (AMD EPYC)."]}